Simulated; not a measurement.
{"formula": "YScCu", "space_group": "Pnma", "property": "surface energy and work function", "of": {"face": "(1 0 1)", "termination": "YCu, with Y at 0.27 Å beneath it as cut"}, "method": {"name": "r²SCAN on a slab", "program": "dft", "known_error": "In our r²SCAN tests, work functions were 0.2 eV too low on average and up to 0.7 (37 faces of 16 crystals), and five elements' mean surface energies within 21% of measurement; compounds' are untested."}, "notes": ["The surface stress is rough: in our test on one face of a metal, it went from 0.8 to 1.9 N/m with the mesh and the thickness.", "The cut breaks 11.8 Y–Cu (2.78 to 3.14 Å), 11.8 Y–Sc (3.40 to 3.42 Å), 3.9 Sc–Cu (2.71 Å) and 3.9 Y–Y (3.67 Å) bonds per nm², for the two new faces together.", "The slab is bare and stoichiometric. A learned potential (PET-OMat) chose its cut and starting positions, from which r²SCAN relaxed it. A reconstruction may have been missed, and no other thickness was tried."], "caution": "The crystal's structure or ground state is in some doubt; see the notes after the results.", "values": {"surface_energy_J_per_m2": 1.23, "work_function_eV": 2.97, "tensile_surface_stress_averaged_over_directions_N_per_m": 1.3, "outer_atoms_move_out_from_slab_middle_A": {"Cu": -0.45, "Y": -0.07}}, "structure": {"cell": {"a": 6.907, "b": 4.733, "c": 8.175}, "sites": [["Y", "4c", 0.0285, 0.25, 0.1732], ["Sc", "4c", 0.1347, 0.25, 0.5812], ["Cu", "4c", 0.2602, 0.25, 0.895]], "relaxed_in": "r²SCAN", "starting_structure": "a guess, made by putting other elements into another crystal's structure, and relaxing or resizing it with learned potentials", "slab": {"atoms": 24, "thickness_A": 10.6, "surface_cell": {"a": 4.73, "b": 10.7, "gamma": 90.0}}}, "ground_state": {"method": "r²SCAN", "program": "dft", "energy_above_hull_meV_per_atom": 0, "magnetic_order": "none"}, "notes_on_the_results": {"notes": ["The remaining notes are on the crystal's structure and ground state.", "Learned potentials relaxed some other structures of this formula and put them higher, and DFT didn't calculate them, so one may still be lower."]}, "run_times": {"this_property": ["The learned potential PET-OMat, first guess at the structure, which DFT may not use (12 atoms): 7 s on 4 vCPUs (Intel Xeon).", "The learned potential PET-OMat, screening and relaxations of candidate slabs, 3 runs (at most 112 atoms): from 32 s (1 face) to 3.3 min (13 faces) on 16 vCPUs, summing to 4.4 min.", "r²SCAN relaxation in a fixed cell, 3 runs (24 atoms, cell with vacuum, 5 steps): from 40 s (48 k-points) to 80 s (40 k-points) on 16 vCPUs, summing to 3.2 min.", "r²SCAN single point, 6 runs: from 20 s (12 atoms, 768 k-points) to 67 s (24 atoms, 84 k-points, cell with vacuum) on 16 vCPUs, summing to 3.5 min.", "Together these used 3.0 vCPU-hours.", "These runs were for 3 cuts of its faces together."]}}